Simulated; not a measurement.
{"formula": "AlN", "space_group": "F-43m", "property": "point defect", "of": {"defect": "Ti on Al's site"}, "method": {"name": "HSE06 supercell at one k-point, with the atoms held where r²SCAN left them after a search in PBEsol, and corrected for its size", "program": "VASP 6.6.1, with our DFT code for the band gap and the permittivities, and pydefect 0.10.1 for the correction", "known_error": "Twenty donors' levels were 0.13 eV from measured ones on average, but the eight deeper than 0.1 eV were 0.3 off and the worst 1.2."}, "notes": ["Where Ti has a partly filled d or f shell, its levels are less sure, since its structures and spins are r²SCAN's, and a hybrid too can misplace such a shell.", "Only the nearest neighbours are listed, so longer bonds may be left out.", "The remaining notes are on the crystal's structure and ground state.", "The gap in r²SCAN is typically 20 to 30% too narrow, by our tests."], "caution": "Some of these results are doubtful; see the notes after them.", "structure": {"cell": {"a": 4.37}, "sites": [["Al", "4a", 0, 0, 0], ["N", "4c", 0.25, 0.25, 0.25]], "relaxed_in": "r²SCAN", "starting_structure": "a calculated one from the Materials Cloud three-dimensional crystals database, as copied in the data set Massive Atomic Diversity"}, "values": {"host_band_gap_eV": 4.55, "stable_charges": [1, 0], "further_charges_may_be_stable": true, "transition_levels": [{"charges": "+1/0", "above_valence_band_eV": 3.71, "below_conduction_band_eV": 0.85}]}, "ground_state": {"method": "r²SCAN", "program": "our DFT code", "energy_above_hull_meV_per_atom": 24, "magnetic_order": "none"}, "notes_on_the_results": {"notes": ["Charges from +1 to −3 were calculated, in a supercell of 72 atoms whose images lie 9.8 Å apart. There, at one mean-value k-point, away from Γ, VASP relaxed 17 defect structures with PBEsol, and then, with r²SCAN, the best at each charge that the defect held. A relaxation stops, often at its first step in the second functional, once it is predicted to gain under 4 meV more in the first or 8 meV in the second, and that gain is counted. One that runs out of steps may have up to 50 meV left. The size correction (after Kumagai and Oba) uses a static permittivity of 8.0.", "VASP then ran HSE06 on two of the defect's structures and on the perfect cell, with the atoms held. Those are the states that were stable in r²SCAN or might become so, and the hybrid hasn't tested any other charge. The valence-band top is the perfect cell's highest level, moved by r²SCAN's step from its k-point to the true top, and the gap of 4.6 eV is HSE06's by our DFT code.", "As the Fermi level rises through the gap, the defect's charge goes from +1 to 0. (+1/0) lies 3.71 eV above the valence-band top and 0.85 eV below the conduction-band bottom. No negative state was found to be stable in the gap (but no starting structure put a second electron into the first one's distortion).", "Counting from the valence-band top, the study from r²SCAN's energies, in the same gap, has (+1/0) at 3.23 eV. That study's energy at a charge of 0 isn't plain r²SCAN's, whose self-interaction tends to spread a carrier. The trapped electron's energy is taken from its orbital, as calculated in the same structure without that carrier. Not all of that study's levels are settled.", "At a charge of +1, it has 4 N at 1.93 Å, where Al had 4 N at 1.89 Å. At a charge of 0, with one unpaired electron and 95% of the atoms' spin on one Ti, it has 4 N at 1.99 Å, where Al had 4 N at 1.89 Å.", "With self-interaction taken out, the study in r²SCAN traps an electron 1.32 eV from the conduction-band bottom, at a charge of 0. Methods can differ by half an eV or more on such a carrier, even on one structure.", "HSE06 often makes so wide a gap too narrow, by a few tenths of an eV or, in the widest, by over 2 eV, so levels may lie further from one edge or both than is given, and one just inside the true gap may be missed.", "The remaining notes are on the crystal's structure and ground state.", "The crystal lies 24 meV per atom above another structure of this formula, a measured one (COD 9008860) in space group P6_3mc."]}, "run_times": {"this_property": ["Our DFT code, r²SCAN single point (2 atoms, 432 k-points): 3 s on 4 vCPUs (Intel Xeon).", "Our DFT code, HSE06 single point with band energies (2 atoms, 6×6×6 k-mesh, bands at 1 k-point): 2 s on 16 vCPUs (Intel Xeon).", "Our DFT code, r²SCAN single point with band energies (2 atoms, 10×10×10 k-mesh, bands at 4 k-points): 6 s on 4 vCPUs (Intel Xeon).", "Our DFT code, r²SCAN DFPT Γ-point phonons, permittivity and Born charges with their ground state (2 atoms, 432 k-points, further k-points of its own for the field's response): 6 s on 4 vCPUs (Intel Xeon).", "pydefect, finite-size charge corrections, 25 runs: 2 to 4 s each on 4 vCPUs, summing to 66 s.", "Its runs, timed or not, include those on the perfect crystal, and the semilocal search for the defect's structures."]}}